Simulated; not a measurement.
{"formula": "Rb2Ag2ZrSeS3", "space_group": "P1", "property": "band gap", "method": {"name": "HSE06, without phonons or spin–orbit coupling, but for the values that name the coupling", "program": "dft", "known_error": "In our tests on nine compounds of Cu with an early transition metal, HSE06 was usually too wide, by 0.3 eV on average, and in two such oxides of Ag it was within 0.25."}, "notes": ["Coordinates of k are in the reciprocal axes of the conventional cell."], "structure": {"cell": {"a": 6.058, "b": 6.074, "c": 7.381, "alpha": 65.92, "beta": 89.3, "gamma": 89.38}, "sites": [["Rb", "1a", 0, 0, 0], ["Rb", "1a", 0.4627, 0.5053, 0.0013], ["Ag", "1a", 0.2332, 0.4906, 0.5097], ["Ag", "1a", 0.7471, 1.0002, 0.5107], ["Zr", "1a", 0.7346, 0.5005, 0.5076], ["Se", "1a", 0.4952, 0.8548, 0.285], ["S", "1a", 0.5081, 0.1665, 0.7199], ["S", "1a", 0.9596, 0.617, 0.7233], ["S", "1a", 0.9651, 0.3786, 0.2937]], "relaxed_in": "r²SCAN+rVV10", "starting_structure": "a calculated one from the Open Quantum Materials Database"}, "values": {"band_gap_eV": 2.85, "gap_type": "indirect", "valence_top_at": "zone-boundary point k = (0.5, 0.5, 0.5)", "conduction_bottom_at": "Γ", "least_direct_gap_eV": 3.3, "least_direct_gap_at": "Γ", "band_gap_with_spin_orbit_eV": 2.84}, "ground_state": {"method": "r²SCAN+rVV10", "program": "dft", "energy_above_hull_meV_per_atom": 39, "band_gap_eV": 2.29, "magnetic_order": "none"}, "notes_on_the_results": {"notes": ["The gap with spin–orbit coupling is HSE06's, less the 0.01 eV that the coupling takes from the gap in r²SCAN on this structure."]}, "run_times": {"this_property": ["HSE06 single point with band energies (9 atoms, 48 k-points, bands at 4 k-points): 32 s on 16 vCPUs (Intel Xeon).", "r²SCAN single point (9 atoms, 36 k-points): 17 s on 4 vCPUs (Intel Xeon).", "r²SCAN single point (9 atoms, 160 k-points): 21 s on 16 vCPUs (Intel Xeon).", "r²SCAN single point with band energies (9 atoms, 36 k-points, bands at 154 k-points): 9 s on 16 vCPUs (AMD EPYC).", "r²SCAN single point with band energies, 2 runs (9 atoms, 36 k-points): 25 s (bands at 37 k-points) and 27 s (bands at 15 k-points) on 4 vCPUs (Intel Xeon).", "r²SCAN+SOC single point with band energies (9 atoms, 36 k-points, with a search for the band edges over many further k-points): 36 s on 16 vCPUs (AMD EPYC).", "Together these used 31 vCPU-minutes.", "Of these, the runs added for a study of the band edges with spin–orbit coupling (methods run: r²SCAN, r²SCAN+SOC) used 22 vCPU-minutes.", "A calculation may also rest on runs that weren't added for it."]}}